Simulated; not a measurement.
{"formula": "K2LiCu2Cl6", "space_group": "C2/m", "property": "electric field gradients and quadrupole couplings", "method": {"name": "r²SCAN+U+rVV10 (U = 3 eV on Cu)", "program": "dft", "known_error": "In our tests on 74 crystals, none a known magnet or with a U, 83 quadrupole couplings lay typically 10% from the measured ones, but small ones can be far off, and in four salts with nearly degenerate d orbitals Fe's Mössbauer splittings were mostly 1.6 to 3 times too large."}, "notes": ["The gradients are for atoms at rest. Vzz is the tensor's principal value of largest size. A coupling is the size of eQVzz/h, for the isotope's tabulated quadrupole moment Q (Stone, IAEA, INDC(NDS)-0833, 2021). A site's number counts its element's sites in the structure's order.", "The gradients are those of the magnetic state, whose order, uneven filling of the orbitals or slight distortion can give a site a gradient or an asymmetry that the structure's symmetry forbids. Where it makes a site's atoms differ, the largest is given. An NQR line leaves out the hyperfine field of that order, which would split it.", "The remaining notes are on the crystal's structure and ground state.", "r²SCAN+U+rVV10 can choose the wrong magnetic order, or give one to a crystal that really has none."], "caution": "The crystal's structure or ground state is in some doubt; see the notes after the results.", "structure": {"cell": {"a": 12.447, "b": 6.816, "c": 7.157, "beta": 119.2}, "sites": [["K", "4i", 0.226, 0, 0.6991], ["Li", "2a", 0, 0, 0], ["Cu", "4i", 0.438, 0, 0.2706], ["Cl", "4i", 0.2396, 0, 0.144], ["Cl", "8j", 0.0515, 0.2448, 0.2951]], "relaxed_in": "r²SCAN+U+rVV10 (U = 3 eV on Cu)", "starting_structure": "a calculated one from the Alexandria database"}, "values": {"sites": {"K": {"Vzz_1e21_V_per_m2": -0.65, "asymmetry": 0.3, "isotope": "39K", "quadrupole_coupling_size_MHz": 0.953, "highest_NQR_line_MHz": 0.484}, "Li": {"Vzz_1e21_V_per_m2": 0.07, "asymmetry": 0.06, "isotope": "7Li", "quadrupole_coupling_size_MHz": 0.069, "highest_NQR_line_MHz": 0.035}, "Cu": {"Vzz_1e21_V_per_m2": -3.7, "asymmetry": 0.55, "Vzz_axis": "towards a neighbouring Cl", "isotope": "63Cu", "quadrupole_coupling_size_MHz": 19.7, "highest_NQR_line_MHz": 10.3}, "Cl1": {"Vzz_1e21_V_per_m2": 8.62, "asymmetry": 0.4, "isotope": "35Cl", "quadrupole_coupling_size_MHz": 17.0, "highest_NQR_line_MHz": 8.74}, "Cl2": {"Vzz_1e21_V_per_m2": 11.2, "asymmetry": 0.18, "isotope": "35Cl", "quadrupole_coupling_size_MHz": 22.2, "highest_NQR_line_MHz": 11.2}}}, "ground_state": {"method": "r²SCAN+U+rVV10", "program": "dft", "energy_above_hull_meV_per_atom": 73, "magnetic_order": "ferromagnetic", "kind_of_order_is_decided_in_this_method": false}, "notes_on_the_results": {"notes": ["By Löwdin's projections, Cu's d orbitals hold 9.66 electrons, and dxy + dx²−y² − (dxz + dyz)/2 − dz² is +0.08, with z along the axis of Vzz. These counts move charge from anions to cations, so they compare only between sites with like neighbours, and to about 0.03 electron. A positive imbalance makes Vzz more positive, but uneven p orbitals, which aren't counted, often outweigh it.", "At K, Li, Cl1 and Cl2, a coarser mesh of k-points may change the gradient by up to a quarter, or by 0.04 × 10²¹ V/m² where it is small.", "The remaining notes are on the crystal's structure and ground state.", "The magnetic order is undecided, since the lowest states are too close to rank with confidence.", "The electrons with a U may settle in several states, and this is the lowest that a search found in this cell.", "The ground state's Fermi level lies about 0.2 eV above a gap of about 0.4 eV, with 1 electron between them for every 11 atoms, and about 0.3 eV below a gap of about 3.5 eV, with 1 hole between them for every 11 atoms.", "The crystal comes out as a metal with its U, which suits insulators: a U favours moments, and an order of charges or orbitals that would open a gap can be missed."]}, "run_times": {"this_property": ["r²SCAN+U+rVV10 single point with electric field gradients, 2 runs (11 atoms, spin-polarised): 48 s (384 k-points) and 81 s (700 k-points) on 16 vCPUs (Intel Xeon).", "r²SCAN+U+rVV10 single point (11 atoms, 384 k-points, spin-polarised): 67 s on 16 vCPUs (Intel Xeon).", "Together these used 52 vCPU-minutes."]}}